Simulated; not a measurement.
{"formula": "ScVO4", "space_group": "I4_1/a", "property": "point defect", "of": {"defect": "Mo on V's site"}, "method": {"name": "HSE06 supercell at one k-point, with the atoms held where r²SCAN left them after a search in PBEsol, and corrected for its size", "program": "VASP 6.6.1, with our DFT code for the band gap and the permittivities, and pydefect 0.10.1 for the correction", "known_error": "Twenty donors' levels were 0.13 eV from measured ones on average, but the eight deeper than 0.1 eV were 0.3 off and the worst 1.2."}, "notes": ["Charges from +1 to −1 were calculated, in a supercell of 96 atoms whose images lie 9.7 Å apart. There, at one mean-value k-point, away from Γ, VASP relaxed seven defect structures with PBEsol, and then, with r²SCAN, the best at each charge that the defect held. A relaxation stops, often at its first step in the second functional, once it is predicted to gain under 4 meV more in the first or 8 meV in the second, and that gain is counted. One that runs out of steps may have up to 50 meV left. The size correction (after Kumagai and Oba) uses a static permittivity of 16 to 25 by axis.", "Only the nearest neighbours are listed, so longer bonds may be left out.", "In such a compound of V, HSE06's gap may be too wide as well as too narrow, and the levels' depths err with it.", "The remaining notes are on the crystal's structure and ground state.", "In our tests on thirteen oxides of pentavalent V, the gap in r²SCAN was from 13% narrower than the measured one to 30% wider, and more often wider."], "caution": "Some of these results are doubtful; see the notes after them.", "structure": {"origin_choice": 2, "cell": {"a": 4.851, "c": 10.621}, "sites": [["Sc", "4a", 0, 0.25, 0.125], ["V", "4b", 0, 0.25, 0.625], ["O", "16f", 0.1617, 0.0111, 0.2928]], "relaxed_in": "r²SCAN", "starting_structure": "a calculated one from the Open Quantum Materials Database"}, "values": {"host_band_gap_eV": 3.98, "stable_charges": [1, 0], "further_charges_may_be_stable": true, "transition_levels": [{"charges": "+1/0", "above_valence_band_eV": 3.22, "below_conduction_band_eV": 0.76}]}, "ground_state": {"method": "r²SCAN", "program": "our DFT code", "energy_above_hull_meV_per_atom": 24, "magnetic_order": "none"}, "notes_on_the_results": {"notes": ["VASP then ran HSE06 on two of the defect's structures and on the perfect cell, with the atoms held. Those are the states that were stable in r²SCAN or might become so, and the hybrid hasn't tested any other charge. The valence-band top is the perfect cell's highest level, moved by r²SCAN's step from its k-point to the true top, and the gap of 4.0 eV is HSE06's by our DFT code.", "As the Fermi level rises through the gap, the defect's charge goes from +1 to 0. (+1/0) lies 3.22 eV above the valence-band top and 0.76 eV below the conduction-band bottom. No negative state was found to be stable in the gap.", "Counting from the valence-band top, the study from r²SCAN's energies, in the same gap, has (+1/0) at 3.15 eV.", "At a charge of +1, it has 4 O at 1.78 Å, where V had 4 O at 1.73 Å. At a charge of 0, with one unpaired electron and 73% of the atoms' spin on one Mo, it has 4 O at 1.82 Å, where V had 4 O at 1.73 Å.", "At a charge of 0, HSE06 leaves a force of 1.0 eV/Å, net of any in the perfect cell, on an atom, so that state might gain up to some tenths of an eV by relaxing.", "Where Mo has a partly filled d or f shell, its levels are less sure, since its structures and spins are r²SCAN's, and a hybrid too can misplace such a shell. At a charge of −1 the extra electrons spread widely from each of the search's usual starting structures that settled in PBEsol, whose conduction band lies too low. So three distorted starting structures were relaxed again at a k-point where that band lies 0.08 eV higher. None gave a settled structure with those electrons localised in the gap. A DX centre isn't ruled out.", "The remaining notes are on the crystal's structure and ground state.", "The crystal lies 24 meV per atom above another structure of this formula, a measured one (COD 4501809) in space group I4_1/amd."]}, "run_times": {"this_property": ["Our DFT code, r²SCAN single point (12 atoms, 75 k-points): 4 s on 4 vCPUs (AMD EPYC).", "Our DFT code, HSE06 single point with band energies (12 atoms, 75 k-points, bands at 1 k-point): 24 s on 16 vCPUs (AMD EPYC).", "Our DFT code, r²SCAN single point with band energies (12 atoms, 147 k-points, bands at 4 k-points): 6 s on 4 vCPUs (AMD EPYC).", "Our DFT code, r²SCAN DFPT Γ-point phonons, permittivity and Born charges with their ground state (12 atoms, 128 k-points, further k-points of its own for the field's response): 15 s on 16 vCPUs (AMD EPYC).", "pydefect, finite-size charge corrections, 8 runs: 2 to 3 s each on 4 vCPUs, summing to 17 s.", "Its runs, timed or not, include those on the perfect crystal, and the semilocal search for the defect's structures."]}}